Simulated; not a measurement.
{"formula": "Zn2Al", "space_group": "I4/mmm", "property": "relaxed structure and formation energy", "method": {"name": "r²SCAN", "program": "dft", "known_error": "On alloys and other crystals with few anions or none in our tests, it missed measured formation enthalpies by 0.05 eV per atom and volumes by 1.5% on average. Its competing phases and elements may have used any of our builds. Put on one zero, their energies agreed within 0.13 meV per atom in nine of ten, but about one magnetic run in fifty ended in another state."}, "notes": ["A learned potential took the relaxation's first steps, and DFT finished it. No distortion of lower symmetry was looked for, except any that an order of spins or orbitals brings, so the crystal may be unstable against one.", "The hull is built from a list of measured and predicted phases of these elements, in the same method. Most of those were relaxed by a learned potential and then loosely by DFT, which in a few left the potential's cell as it was.", "The states at the Fermi level are averaged over about 0.1 eV.", "The formation energy is relative to hcp Zn and fcc Al."], "structure": {"cell": {"a": 2.772, "c": 11.725}, "sites": [["Zn", "4e", 0, 0, 0.3313], ["Al", "2a", 0, 0, 0]], "relaxed_in": "r²SCAN", "before_relaxation": {"source": "a calculated one from the Alexandria database", "space_group": "I4/mmm", "cell": {"a": 2.804, "c": 11.966}, "sites": [["Zn", "4e", 0, 0, 0.3315], ["Al", "2a", 0, 0, 0]]}}, "values": {"formation_energy_eV_per_atom": 0.039, "energy_above_hull_meV_per_atom": 39, "cohesive_energy_eV_per_atom": 2.14, "band_gap_eV": 0.0, "states_at_fermi_level_per_eV_per_atom": 0.28, "unenhanced_sommerfeld_coefficient_mJ_per_K2_per_mol_of_atoms": 0.65, "density_g_per_cm3": 5.81, "volume_Å3_per_atom": 15.02, "magnetic_order": "none", "dimensions_of_bonding": 3, "is_polar": false, "nearest_neighbours_Å": {"Zn–Zn": 2.73, "Al–Al": 2.77}, "neighbours": {"Zn": "8 Zn (4 at 2.73 and 4 at 2.77 Å) and 4 Al at 2.78 Å [cuboctahedron]", "Al": "4 Al at 2.77 Å and 8 Zn at 2.78 Å [cuboctahedron]"}, "lowest_mixture_of_other_formulas": [{"formula": "Zn", "share_of_atoms": 0.667}, {"formula": "Al", "share_of_atoms": 0.333}], "energy_above_that_mixture_meV_per_atom": 39}, "notes_on_the_results": {"notes": ["Another structure of this formula, one from Alexandria in space group I4_1/amd, lies 3 meV per atom above the crystal, which counts as a tie, and has nearly the same volume.", "No lower state came from starting with parallel spins."]}, "run_times": {"relaxation_and_ground_state": ["The learned potential PET-MAD, first guess at the structure, which DFT may not use (3 atoms): 8 s on 4 vCPUs (Intel Xeon).", "r²SCAN single point, 4 runs (3 atoms): from 3 s (675 k-points, light settings) to 6 s (675 k-points, spin-polarised, light settings) on 4 vCPUs (Intel Xeon), summing to 17 s.", "r²SCAN relaxation (3 atoms, 800 k-points, 6 steps): 7 s on 4 vCPUs (Intel Xeon).", "r²SCAN relaxation (3 atoms, 4,608 k-points, 6 steps): 7 s on 16 vCPUs (Intel Xeon).", "r²SCAN single point with band energies (3 atoms, 1,125 k-points, bands at 387 k-points): 7 s on 4 vCPUs (Intel Xeon).", "Together these used 4.5 vCPU-minutes."]}}